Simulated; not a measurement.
{"material": "amorphous Ge₂₀Te₅₈Se₂₂", "nominal_atomic_percent": {"Ge": 20.0, "Se": 22.0, "Te": 58.0}, "how_its_cells_were_made": "A learned potential (a NEP) cooled 6 melts of about 100 atoms (starting temperature 1200 K) at 0.7 K/ps, under 0.3 GPa, and another, PET-MAD, annealed them. VASP, in r²SCAN+rVV10 without spin, then relaxed each glass's atoms and volume at 0 K. The melts were cooled under a load, which was chosen to bring six trial glasses near their measured densities. So fast a quench leaves more disorder than a real glass has, and the composition may really crystallise or unmix.", "cell": "Number 1 of 6. One cell's values scatter about the glass's.", "atoms_in_the_cell": {"Ge": 20, "Se": 22, "Te": 58}, "structure": {"method": "A learned potential's quench, last relaxed in r²SCAN+rVV10 by our DFT code.", "cubic_cell_side_angstrom": 15.056, "positions_angstrom": {"Ge": [[2.99, 12.96, 3.67], [12.77, 9.82, 3.67], [0.76, 0.86, 4.16], [2.6, 4.07, 10.0], [3.63, 0.69, 10.86], [3.09, 11.73, 0.15], [12.05, 8.94, 10.72], [1.43, 10.02, 12.72], [3.74, 10.27, 6.41], [5.26, 6.5, 10.46], [11.68, 7.25, 14.01], [1.95, 4.18, 2.52], [10.68, 6.6, 2.24], [3.06, 7.11, 3.97], [14.64, 12.16, 5.04], [2.19, 6.45, 12.62], [4.31, 1.38, 3.81], [2.58, 0.02, 13.69], [6.25, 12.2, 8.31], [1.32, 5.91, 0.79]], "Se": [[2.11, 5.38, 8.13], [2.22, 1.81, 9.26], [1.52, 7.79, 2.32], [2.52, 4.91, 4.74], [13.06, 11.91, 2.58], [11.0, 9.98, 5.23], [9.64, 6.97, 0.15], [8.97, 7.04, 3.82], [14.82, 9.59, 4.83], [0.51, 7.94, 13.48], [1.31, 14.21, 2.56], [3.46, 5.75, 14.51], [3.1, 10.89, 2.46], [12.78, 7.79, 2.39], [2.63, 1.4, 5.52], [1.06, 4.52, 11.76], [2.39, 13.85, 11.62], [4.92, 4.13, 10.59], [10.81, 7.18, 11.8], [3.2, 7.67, 10.81], [2.73, 8.15, 6.18], [3.86, 1.88, 12.88]], "Te": [[6.5, 10.58, 1.17], [11.23, 3.49, 13.87], [8.61, 6.0, 8.41], [11.79, 1.16, 5.16], [10.47, 13.74, 5.36], [13.3, 15.04, 13.58], [3.56, 2.36, 1.51], [5.46, 6.73, 3.07], [14.21, 0.17, 6.11], [5.53, 3.32, 7.18], [5.68, 14.62, 7.47], [5.13, 8.15, 0.76], [14.78, 4.25, 7.7], [11.7, 3.96, 7.42], [10.26, 14.51, 12.19], [2.22, 12.42, 6.13], [4.26, 10.6, 8.92], [8.48, 13.12, 14.22], [14.76, 2.89, 3.0], [12.19, 13.03, 8.76], [0.64, 11.95, 14.32], [9.18, 3.3, 3.71], [8.62, 10.32, 14.46], [6.01, 3.22, 4.45], [8.41, 1.3, 13.07], [14.35, 8.03, 9.84], [7.93, 4.64, 12.64], [11.37, 1.34, 10.06], [13.33, 5.23, 14.41], [5.76, 10.58, 4.78], [11.33, 3.95, 11.1], [9.16, 9.57, 3.45], [4.42, 13.93, 0.06], [6.73, 7.1, 12.48], [7.66, 12.5, 10.47], [8.14, 3.2, 7.88], [12.22, 10.99, 12.31], [14.17, 1.5, 10.16], [0.64, 10.35, 10.15], [5.37, 14.06, 3.9], [14.49, 6.06, 5.64], [12.73, 9.56, 14.68], [9.06, 13.5, 3.07], [6.2, 7.14, 8.08], [13.49, 11.05, 7.19], [10.85, 12.51, 1.04], [8.38, 2.13, 1.15], [10.33, 9.43, 8.8], [11.8, 6.41, 6.26], [7.77, 10.92, 6.64], [6.08, 0.48, 10.05], [8.32, 9.83, 10.64], [0.5, 1.13, 14.77], [11.93, 0.08, 0.9], [11.53, 4.17, 2.52], [6.54, 3.72, 14.94], [14.57, 13.78, 9.98], [3.99, 10.14, 13.32]]}}, "density": {"method": "The volume that VASP's r²SCAN+rVV10 gave after the learned potential's quench.", "known_error": "It was about 4% under the measured density in 32 chalcogenide glasses and films.", "g_per_cm3": 5.15}, "thermal_conductivity": {"method": "Calculated by the harmonic theory of Allen and Feldman, in r²SCAN+rVV10 without spin, by our plane-wave PAW DFT code. That relaxed the cell's atoms again at its volume, to 0.003 eV/Å, and found its force constants by perturbation theory, at 300 eV and Γ. They were interpolated to 4×4×4 wavevectors. The long-ranged forces of the Born charges are left out in this cell, where the filled and empty levels at that k-point, which may be a defect's, lie within 0.5 eV, and the levels there are smeared by 0.05 eV. A mode's diffusivity sums its couplings to the others by the heat flux, and we gave that sum's delta function a Gaussian's standard deviation of 0.29 meV, which is four spacings of the lower half of the modes. The modes have Bose–Einstein statistics, and the structure is frozen at every temperature. Anharmonicity, the long free paths of sound waves, any electrons' heat and a film's interfaces are left out.", "known_error": "It usually reads low, and it failed its check on changes. For about 35 chalcogenide glasses and films at room temperature, it gave a median of about 0.75 of the measured value, and 0.6 to 1.15 for eight in ten. Most bulk selenides read about 0.7, as did Ge₂Sb₂Te₅, the best-measured film, while one laboratory's films and two Te-rich glasses mostly read high. It followed the changes among bulk Ge–Ga–Se glasses, but among like tellurides it did worse than assuming none. Other temperatures are unchecked, and many such glasses soften or crystallise below 600 K.", "at_300_k_w_per_m_k": 0.116, "along_x_y_and_z_at_300_k_w_per_m_k": [0.111, 0.131, 0.106], "by_temperature_w_per_m_k": {"100 K": 0.11, "150 K": 0.113, "200 K": 0.115, "250 K": 0.116, "300 K": 0.116, "400 K": 0.116, "500 K": 0.117, "600 K": 0.117}}, "run_times": ["r²SCAN+rVV10 relaxation, perturbation theory and Allen–Feldman sums in our DFT code (100 atoms): 2,987 s on 16 vCPUs (AMD EPYC)."]}